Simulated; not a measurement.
{"film": "amorphous In–Ga oxide (In:Ga = 1:2)", "defect": "two H in an oxygen vacancy", "series": "Pairs of H in oxygen vacancies in amorphous In–Ga oxide (In:Ga = 1:2), from site to site", "method": "Plane-wave PAW DFT in our DFT code, at the one k-point (¼, ¼, ¼) and at the film's own fixed lattice. r²SCAN found the structures, with the middle of a smooth cutoff at 330 eV in the searches and then at 540 eV. HSE06, DD-PBE0 and HISS are single points at those structures, at 510 eV. DD-PBE0 has 1/ε∞ = 0.284 of exact exchange, by the film's calculated ε∞, and HISS is a double range-separated hybrid. An even number of electrons was relaxed without spin, and then tested for a lower magnetic state in r²SCAN, but in the hybrids only at saddles with a narrow gap. \"HSE06, relaxed\" is no single point, but has each structure converged again in HSE06. At each charge DFT relaxed starting structures about the site, and for a full shell that stayed there a learned potential proposed more. The lowest form at the site was taken, which needn't be the lowest in the cell. Where hops were searched, it then settled, step by step, into any lower minimum that it reaches with its electrons kept, either over less than 0.2 eV or, if that minimum is no hop away, by a way no higher than its lowest hop. Values are for the settled form unless they say otherwise. At charge 0 only forms with both H on metals were searched, and others may lie lower. At +2, which was searched less widely, the pair is H₂, or one H on metal with a hydroxyl near it. A formation energy has the Fermi level at the conduction edge, counts O from ½O₂ and H from ½H₂ at rest, and has Kumagai and Oba's correction for a charge's images. A level (q/q′) is the Fermi level at which those charges tie. Levels are counted from the same method's conduction edge in the perfect cell, with its atoms at rest, so a negative one is in the gap and a positive one in the band. That edge is at Γ, from a 2×2×2 mesh. Electrons that spread over more than a quarter of the atoms are the band's, and give no value. Atoms' shares and charges, lengths and harmonic wavenumbers are r²SCAN's. A free energy adds the ideal gas and three modes for each atom that comes or goes, and no other change in the film's vibrations or edges. To see whether the glass itself had relaxed, each full shell's form was undone, with any missing O put back in the best of up to 25 holes. A form one hop away wasn't, and may include such a gain. It's the end of one of the lowest few hops, and others may end lower. In, Ga and Zn count as bonded to O within 2.65, 2.35 and 2.5 Å, and to H within 2.45, 2.2 and 2.25. A bond to O is broken or made if it passes that by 0.15 Å on both sides. Coordinates are in Å from the O, the vacant site, the H or the middle of two H.", "film's_making": "The film is modelled by 8 cubic, periodic and stoichiometric cells of 180 atoms, with no surface and no hydrogen of their own. A learned potential cooled each from a melt, at 10 K/ps from 1,900 to 700 K, at no pressure. r²SCAN relaxed the cells to zero pressure, though a cube keeps a shear stress of about 1 GPa, and aged them: it put a vacancy (neutral, and +2) or a proton at each O, or a hydride beside each metal atom, relaxed, undid that and relaxed again, and kept any form that was over 0.04 eV lower with no O–O or metal–metal bond. A wider search can still find lower ones. A sputtered or ALD film isn't made so, and its structure may differ.", "known_errors": "At 34 sites r²SCAN's search was repeated with twice the effort and another seed. Of their 60 forms, 49 kept their energy within 0.05 eV. Seven came out lower, by up to 0.4 eV (about 30% of r²SCAN's gap), and four higher, by up to 0.75. Forms in five compositions were relaxed again in cells eight times as large, in r²SCAN at the lower cutoff and with no new search. Some bare vacancies then gave their electrons to the band, and fell by 0.4 to 1.5 eV (30% of r²SCAN's gap or more), so the small cell can hold forms that a film wouldn't. They were all three neutral ones whose filled level lay within 0.3 eV of the conduction edge, three of 13 from there to 0.7, and seven of nine at +1 within 0.6, but none of 13 deeper forms. With electrons kept at the defect, 39 levels moved by 0.05 eV (root mean square; 4% of that gap), and 81 formation energies by 0.06, but 20 others, in which more than five atoms move over 0.5 Å, by 0.18 (15%). At the same structures, 16 r²SCAN levels differed in VASP by 0.04 eV, and 40 formation energies by 0.07 (root mean squares; 3 and 5% of the gap). From each method's conduction edge, 29 levels lay on average 0.57 eV higher in r²SCAN than in the RPA with G₀W₀'s edge, and 0.40 higher in HSE06 (19 and 14% of G₀W₀'s gap). DD-PBE0's and HISS's differed from the RPA's by 2 and 5% of it (root mean squares), though their gaps are 17% wider.", "lab_check": "We found no measured thermodynamic level or formation energy of this defect in an amorphous film, so those and their trends with composition are unchecked. HSE06's gap of amorphous InGaZnO₄ is 21% under measured ones, and DD-PBE0's and HISS's are 8 to 9% over.", "cell": {"atoms": "In24 Ga48 O108", "side_Å": 13.02, "film's_density_g/cm³": 5.82}, "site": "cell 1, site 165 (InGa2), an O that was chosen at random, apart from its cell's others", "that_O_in_the_perfect_film": {"its_metals_(and_how_many_O_each_has)": "Ga at 1.84 Å (4 O), Ga at 1.88 Å (5 O), In at 2.17 Å (6 O)", "Bader_charge_e": -1.3, "electron's_potential_energy_over_the_mean_at_O_eV": 0.01, "atoms_within_3.5_Å_xyz": "O 0.00 0.00 0.00; Ga -1.14 -0.90 1.12; Ga 0.11 1.85 0.31; In -0.16 -0.02 -2.17; O 0.77 1.58 2.05; O 0.10 2.06 -1.75; O -2.41 -1.54 -0.09; O -2.00 0.45 2.10; O -1.72 2.52 0.08; O -0.29 -2.17 -2.23; O 2.10 -0.31 -2.33; O 3.19 -0.15 0.17; In 2.39 0.25 2.14; O 1.85 -2.64 0.15; O 1.27 -1.39 2.68; Ga 2.84 -1.61 -1.16"}, "cell's_gap_eV": {"r²SCAN": 1.71, "HSE06": 2.76, "DD-PBE0": 3.79, "HISS": 3.72, "HSE06, relaxed": 2.85}, "calculated_static_permittivity_in_the_correction": 12.8, "charges": [{"charge": "+2", "starting_structures": "31, of which 2 went to another place or bonding", "hydrogen_is": "one H on metal and a hydroxyl", "hydrogen": [{"nearest_O_Å": 2.595, "its_metals": "Ga at 1.59 Å (3 O), In at 2.31 Å (5 O)", "other_H_Å": 3.863, "Bader_charge_e": -0.44}, {"nearest_O_Å": 0.977, "next_O_Å": 1.79, "between_those_O_Å": 2.76, "nearest_O's_metals": "In at 2.09 Å (5 O), In at 2.15 Å (6 O)", "other_H_Å": 3.863, "Bader_charge_e": 0.6}], "from_the_chosen_site_Å": 1.59, "film's_change": {"furthest_move": "Ga by 0.83 Å", "move_over_0.5_Å": "2 Ga and 3 O", "bonds_broken": "4 Ga–O", "bonds_made": "1 In–O and 2 Ga–O"}, "H's_wavenumbers_cm⁻¹": [3462, 1733, 1111, 792, 723, 631], "formation_energy_eV": {"r²SCAN": 2.81, "HSE06": 3.07, "DD-PBE0": 3.95, "HISS": 4.02}, "of_which_the_images'_correction_in_r²SCAN_eV": 0.38, "to_add_for_a_free_energy_eV": {"for its H, against 0.05 bar of H₂": {"100 °C": 0.76}, "note": "Those two gases can't be in equilibrium together. In H₂, water sets a far lower potential for O, which wasn't calculated."}}, {"charge": "+1", "starting_structures": "2, of which 1 gave electrons to the conduction band", "hydrogen_is": "two H on metals", "hydrogen": [{"nearest_O_Å": 2.813, "its_metals": "Ga at 1.55 Å (3 O)", "other_H_Å": 2.833, "Bader_charge_e": -0.4}, {"nearest_O_Å": 1.814, "its_metals": "In at 2.05 Å (6 O), In at 2.19 Å (5 O)", "other_H_Å": 2.833, "Bader_charge_e": -0.17}], "from_the_chosen_site_Å": 1.03, "film's_change": {"furthest_move": "Ga by 1.53 Å", "move_over_0.5_Å": "3 Ga and 2 O", "bonds_broken": "2 In–O and 3 Ga–O", "bonds_made": "1 In–O and 3 Ga–O"}, "formation_energy_eV": {"r²SCAN": 5.31, "HSE06": 5.35, "DD-PBE0": 5.76, "HISS": 5.81, "HSE06, relaxed": 5.36}, "of_which_the_images'_correction_in_r²SCAN_eV": 0.08}, {"charge": "0", "starting_structures": "39", "hydrogen_is": "two H on metals", "hydrogen": [{"nearest_O_Å": 2.646, "its_metals": "Ga at 1.54 Å (3 O)", "other_H_Å": 2.622, "Bader_charge_e": -0.39}, {"nearest_O_Å": 2.503, "its_metals": "In at 1.97 Å (5 O), In at 2.00 Å (4 O)", "other_H_Å": 2.622, "Bader_charge_e": -0.48}], "from_the_chosen_site_Å": 0.81, "film's_change": {"furthest_move": "Ga by 1.52 Å", "move_over_0.5_Å": "3 Ga and 5 O", "bonds_broken": "2 In–O and 3 Ga–O", "bonds_made": "1 In–O and 3 Ga–O"}, "atoms_within_3.5_Å_xyz": "H 1.05 -0.43 0.66; H -1.05 0.43 -0.66; Ga -0.22 -0.98 1.35; In 0.26 0.28 -2.16; O -1.36 -1.91 0.18; O -1.18 0.45 2.20; O 0.39 -1.77 -2.12; O -0.96 2.79 0.30; O 0.77 2.24 -1.88; Ga -2.21 1.75 1.29; In -2.82 -0.16 -1.30; O 1.44 1.87 2.40; Ga -1.03 -2.87 -1.54; Ga 0.52 3.13 1.43", "H's_wavenumbers_cm⁻¹": [1953, 1130, 1071, 798, 681, 617], "formation_energy_eV": {"r²SCAN": 4.32, "HSE06": 3.94, "DD-PBE0": 3.87, "HISS": 3.8, "HSE06, relaxed": 3.93}, "a_lower_form_one_hop_away": {"hop": "H moves among the metals", "barrier_in_r²SCAN_eV": 0.7, "formation_energy_eV": {"r²SCAN": 3.6, "HSE06": 3.37, "DD-PBE0": 3.33, "HISS": 3.34, "HSE06, relaxed": 3.35}}, "to_add_for_a_free_energy_eV": {"note": "Those two gases can't be in equilibrium together. In H₂, water sets a far lower potential for O, which wasn't calculated."}}], "level_(+2/0)_from_the_conduction_edge_eV": {"r²SCAN": 0.75, "HSE06": 0.44, "DD-PBE0": -0.04, "HISS": -0.11}, "that_level_with_the_lower_forms_one_hop_away_eV": {"r²SCAN": 0.4, "HSE06": 0.15, "DD-PBE0": -0.31, "HISS": -0.34}, "stable_charge_at_the_conduction_edge,_before_any_hop": {"r²SCAN": "+2", "HSE06": "+2", "DD-PBE0": "0", "HISS": "0"}, "those_methods_agree_on_it": false, "formation_energy_of_this_site's_vacancy_with_no_H,_before_any_settling_elsewhere,_by_charge_eV": {"+2": {"r²SCAN": 2.77, "HSE06": 2.89, "DD-PBE0": 3.79, "HISS": 3.82, "HSE06, relaxed": 2.92}, "0": {"r²SCAN": 4.38, "HSE06": 4.24, "DD-PBE0": 4.33, "HISS": 4.72, "HSE06, relaxed": 4.24}}, "energy_of_filling_it_from_H₂,_for_each_H,_with_electrons_at_the_conduction_edge_eV": {"from charge 0 to 0": {"r²SCAN": -0.03, "HSE06": -0.15, "DD-PBE0": -0.23, "HISS": -0.46, "HSE06, relaxed": -0.15}, "from charge +2 to 0": {"r²SCAN": 0.77, "HSE06": 0.53, "DD-PBE0": 0.04, "HISS": -0.01, "HSE06, relaxed": 0.5}}, "notes": ["At charge +2, relaxing in HSE06 led to another structure, with a move of 0.6 Å, so that has no value.", "At charge 0, the film doesn't go back once the defect is undone, but in r²SCAN stays 0.54 eV over where it began."], "note_on_the_runs": "A run of rough relaxations has up to four, with the time of all and the steps of the longest.", "run_times": ["rough r²SCAN relaxations of a search, in our DFT code, 35 runs (180 to 181 atoms): 84 to 2,534 s each on 4 vCPUs (AMD EPYC, Intel Xeon).", "relaxations with a learned potential, and not DFT, 2 runs (181 atoms): 8 to 9 s each on one shared H100.", "r²SCAN relaxation and single point, in our DFT code, 4 runs (180 to 181 atoms): 259 to 632 s each on 8 vCPUs (Intel Xeon).", "single points in HSE06, DD-PBE0, HISS, with the search for lower states, in our DFT code, 3 runs (181 atoms): 50 to 134 s each on one H100.", "HSE06 relaxation and single point, in our DFT code, 3 runs (181 atoms): 23 to 53 s each on one H100.", "r²SCAN force constants by finite differences, in our DFT code, 3 runs (180 to 181 atoms): 208 to 1,193 s each on 8 vCPUs (AMD EPYC, Intel Xeon).", "the molecule O₂ in each method, in our DFT code (2 atoms): 44 s on one H200.", "the molecule H₂ in each method, in our DFT code (2 atoms): 43 s on one H200.", "rough r²SCAN relaxations of a search, in our DFT code (180 atoms): 9 s on one H200.", "r²SCAN relaxation and single point, in our DFT code (180 atoms): 16 s on one H200.", "single points in HSE06, DD-PBE0, HISS, with the search for lower states, in our DFT code (180 atoms): 53 s on one H200.", "HSE06 relaxation and single point, in our DFT code (180 atoms): 28 s on one H200.", "single points in r²SCAN, HSE06, DD-PBE0, HISS, with the search for lower states, in our DFT code (180 atoms): 131 s on one H200.", "single points in HSE06, with the search for lower states, in our DFT code (180 atoms): 37 s on one H200."]}